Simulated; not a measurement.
{"formula": "Gd5O4(TeO3)2Br3", "space_group": "C2/m", "property": "Mössbauer parameters", "of": {"nucleus": "155Gd"}, "method": {"name": "r²SCAN", "program": "dft", "known_error": "In our tests its isomer shifts missed 17 measured ones by 0.02 mm/s on average, of a range of 0.7."}, "notes": ["The parameters are for atoms at rest. Velocities are for the γ ray of 86.5 keV. The coupling is eQVzz, for the ground level's tabulated quadrupole moment Q of +1270 mb (Stone, IAEA, INDC(NDS)-0833, 2021). A site's number counts its element's sites in the structure's order.", "The isomer shift is against a source in SmPd₃, from the density at the nucleus by a straight line that is fitted to the measured shifts of 17 sites. Thirteen of those sites are in closely related silicides, and none is in an oxide. In our tests on three metals, Vzz was 0.4 to 1.6 times the measured one.", "Spin–orbit coupling is left out, which can move the gradients at and beside Gd and Te. In our tests it moved some heavy elements' by next to nothing, and Bi's in Bi₂Se₃ by over half.", "The gradients are those of the magnetic state, whose order, uneven filling of the orbitals or slight distortion can give a site a gradient or an asymmetry that the structure's symmetry forbids.", "Where the asymmetry is near 1, the signs and Vzz's axis say little.", "The remaining notes are on the crystal's structure and ground state.", "The gap in r²SCAN is typically 20 to 30% too narrow, by our tests.", "r²SCAN can choose the wrong magnetic order, or give one to a crystal that really has none."], "caution": "The crystal's structure or ground state is in some doubt; see the notes after the results.", "values": {"sites": {"Gd1": {"isomer_shift_mm_per_s": 0.58, "quadrupole_coupling_mm_per_s": -7.54, "Vzz_1e21_V_per_m2": -17.1, "asymmetry": 0.85, "Vzz_axis": "at 37° to its shortest bond (to O)"}, "Gd2": {"isomer_shift_mm_per_s": 0.55, "quadrupole_coupling_mm_per_s": 4.63, "Vzz_1e21_V_per_m2": 10.5, "asymmetry": 0.65, "Vzz_axis": "at 58° to its shortest bond (to O)"}, "Gd3": {"isomer_shift_mm_per_s": 0.52, "quadrupole_coupling_mm_per_s": -9.3, "Vzz_1e21_V_per_m2": -21.1, "asymmetry": 0.45, "Vzz_axis": "at 19° to its shortest bond (to O)"}}, "mean_isomer_shift_mm_per_s": 0.54}, "structure": {"cell": {"a": 12.487, "b": 5.581, "c": 10.329, "beta": 92.01}, "sites": [["Gd", "2a", 0, 0, 0], ["Gd", "4i", 0.293, 0, 0.0988], ["Gd", "4i", 0.3942, 0, 0.7804], ["Te", "4i", 0.0797, 0, 0.6823], ["Br", "2d", 0, 0.5, 0.5], ["Br", "4i", 0.1782, 0, 0.3574], ["O", "4i", 0.2212, 0, 0.7371], ["O", "8j", 0.0462, 0.2437, 0.8038], ["O", "8j", 0.1468, 0.2521, 0.0554]], "relaxed_in": "r²SCAN", "starting_structure": "a guess, made by putting other elements into another crystal's structure, and relaxing or resizing it with learned potentials"}, "ground_state": {"method": "r²SCAN", "program": "dft", "energy_above_hull_meV_per_atom": 0, "magnetic_order": "antiferromagnetic", "kind_of_order_is_decided_in_this_method": false}, "notes_on_the_results": {"notes": ["No hyperfine field is given, since in our tests at Eu and Gd its contact part was 3 to 8 times the whole measured field.", "The remaining notes are on the crystal's structure and ground state.", "The magnetic order is undecided, since the lowest states are too close to rank with confidence."]}, "run_times": {"this_property": ["r²SCAN single point with electric field gradients (40 atoms, 60 k-points, spin-polarised): 3.0 min on 16 vCPUs (Intel Xeon)."]}}